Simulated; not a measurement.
{"formula": "SrTa2N4", "space_group": "Cmcm", "property": "electronic permittivity and Born charges", "method": {"name": "HSE06 perturbation theory, with the ions held, on the structure from r²SCAN", "program": "dft", "known_error": "In our tests of HSE06 on 19 crystals without moments, the electronic permittivity was typically 2% from the measured one, and at worst 35% too low."}, "notes": ["Those differ slightly, which adds to the error of any difference between the runs, and can by itself fail a check.", "The values leave out spin–orbit coupling."], "caution": "Some of these results are doubtful; see the notes after them.", "values": {"electronic_permittivity": null, "refractive_index": null, "principal_refractive_indices": null, "birefringence": null, "reflectance_below_the_gap": null, "electronic_polarisability_Å3_per_formula_unit": null, "electronic_permittivity_tensor": null, "born_charges_e": null}, "structure": {"cell": {"a": 3.131, "b": 10.521, "c": 10.651}, "sites": [["Sr", "4c", 0, 0.1102, 0.25], ["Ta", "8f", 0, 0.3648, 0.074], ["N", "4a", 0, 0, 0], ["N", "4c", 0, 0.4245, 0.25], ["N", "8f", 0, 0.2547, 0.6038]], "relaxed_in": "r²SCAN", "starting_structure": "a calculated one from the Alexandria database"}, "ground_state": {"method": "r²SCAN", "program": "dft", "energy_above_hull_meV_per_atom": 3, "magnetic_order": "none"}, "notes_on_the_results": {"notes": ["The numbers that follow are only as calculated, and are too unsure to count as results. The response to a field didn't converge with the k-points of our usual mesh, and no finer one was run.", "Electronic permittivity ε∞, with the ions held: 10.19 along a, 7.52 along b and 8.78 along c, with a mean of 8.83. Well below the gap and above the vibrations, the mean gives a refractive index of 2.971, and the birefringence is 0.451.", "Born charges in e, as means over directions: Sr +2.50 (principal values +2.14, +2.22 and +3.14), Ta +7.24 (principal values +4.88, +7.97 and +8.87), N1 −4.31 (principal values −6.02, −4.94 and −1.98), N2 −4.42 (principal values −8.39, −2.80 and −2.08), N3 −4.12 (principal values −5.89, −3.96 and −2.51).", "Where the gap without exact exchange is narrow or closed, as it is here, HSE06's electronic permittivity can be far off.", "The structure's stability wasn't tested in HSE06. In r²SCAN a vibration at Γ is imaginary, at 198i cm⁻¹.", "The remaining notes are on the crystal's structure and ground state.", "At its size, the gap in r²SCAN is typically 20 to 40% too narrow, by our tests, and can be under half the real one."]}, "run_times": {"this_property": ["HSE06 single point (14 atoms, 48 k-points): 16 s on 16 vCPUs (AMD EPYC).", "HSE06 DFPT permittivity and Born charges with their ground state (14 atoms, 48 k-points): 10 min on 16 vCPUs (AMD EPYC).", "r²SCAN DFPT permittivity and Born charges with their ground state (14 atoms, 48 k-points): 49 s on 16 vCPUs (AMD EPYC).", "r²SCAN DFPT permittivity and Born charges with their ground state (14 atoms, 180 k-points, further k-points of its own for the field's response): 75 s on 16 vCPUs (AMD EPYC).", "Together these used 3.4 vCPU-hours."]}}